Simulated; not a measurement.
{"defect": "a dangling bond on Si, backed by three O", "passivant": "H", "place": "4.6 Å into the amorphous SiO₂ from interface 1, the Si face, (0001), of 4H-SiC under SiO₂", "stack": "SiO₂ on the polar faces of 4H-SiC", "series": ["one dangling bond's passivants (at H189, a dangling bond on Si, backed by three O) in a stack of SiO₂ on the polar faces of 4H-SiC, by the passivant", "H on the dangling bonds in a stack of SiO₂ on the polar faces of 4H-SiC"], "model": "The clean cell has 282 atoms and is 11.1 × 11.1 Å in the plane. It repeats 15 Å of 4H-SiC and 11 Å of amorphous SiO₂, with no vacuum. In the plane the 4H-SiC has r²SCAN's lattice constant (a = 3.078 Å). The film is one small, fully bonded network of about 2.2 g/cm³, which stands in for the glass. Interface 1 has 11 Si–O bonds to the film, with one C adatom on three Si. Interface 2 has eight C–Si and three C–O bonds to the film. The cell is one of 48 networks that were annealed by switching bonds under a model of springs, with eight H atoms on chosen sorts of site. The learned potential PET-MAD relaxed the lowest, and r²SCAN chose among eight for a low energy, a clean gap, a small field in the channel and a usual density. The cell was aged until 47 anneals and pushes with PET-MAD proposed nothing that r²SCAN put 0.01 eV lower. r²SCAN then relaxed its atoms and its period. A real interface has many local structures, and this is only one.", "method": "Plane-wave PAW DFT in our DFT code, with waves that fade out about a cutoff of 510 eV and end at 561, the one k-point (¼, ¼, ¼) and 0.01 eV of Gaussian smearing. The meta-GGA r²SCAN and the screened hybrid HSE06 each relaxed all the atoms, at a fixed lattice. The learned potential PET-MAD, which knows no charge, relaxed 12 starts of the bare defect and 13 with the passivant, and proposed their forms. Rough neutral single points, and then the relaxed states' orbitals, suggested which charges could be stable with the Fermi level between about -1.6 and 4.7 eV on HSE06's scale below. No charge past ±4 was tried, nor past ±2 in a cell that differs from the clean one only by an O atom or an added H. r²SCAN relaxed the likeliest forms, and any that were built by rule, with the charge +1, 0 or −1 when bare and 0 with the passivant. In each charge that the passivated one held, it also relaxed any new form among the lowest two that another learned potential found from those forms and 32 or more distortions. HSE06 relaxed the lowest of them, and further starts. Each charge's lowest state was then solved again with a free spin and a search for lower electronic states. A charge counts only if it stays at the defect, and its periodic images are removed by this study's own solution of Komsa and Pasquarello's model for layered dielectrics. The single points are only of the charges that HSE06 holds. So small a cell can't show a shallow level. A layer's band edges are calculated apart, in the same functional on a k-mesh, and lined up by the potential at its inner atoms. They are the bulk material's, and lack a thin layer's confinement, though a monolayer's are those of the lone sheet. A crystal's have r²SCAN's shift from spin–orbit coupling, which nothing else has, and a glass's lie in the tails of its bands. No energy has vibrations or temperature.", "known_errors": "Against 10 measured activation energies of H₂'s reaction with dangling bonds and of the H's loss, with zero-point terms, HSE06 was 0.35 eV off on average (16% of their size). That missed our marks, but beat predicting no change between like cases. The others' mean misses were: HISS 0.36 eV (17%), r²SCAN 0.39 eV (18%). At the Si and Ge of a channel, its barriers counted from H₂ in the gas were on average 0.33 eV too low (21%), and its energies to free an H atom 0.48 eV too high (18%). Some of the measured barriers count from H₂ dissolved in the oxide, which could move that first error by 0.1 eV (6%) either way. Those are all in Si, SiGe, SiC or SiO₂, and no other material's, passivant's or step's energy was checked. r²SCAN's anharmonic X–H stretches were on average 2.6% from 12 measured ones, some of them on free surfaces. That failed our check, as it did no better between like cases than predicting no change. Against 10 measured levels of dangling bonds at Si and SiC under SiO₂, HSE06 was 0.58 eV off on average (28% of the gap). That failed our check, as it did no better between like cases than predicting no change. On Si its +1/0 levels were on average 0.31 eV too low (28%), and its 0/−1 levels 0.13 eV too high (12%). On SiC those of a C adatom over a second-layer C, which may not be the measured centre, were 2.01 eV too high (62%). On the hollow site, which was tried afterwards, its +1/0 level was 0.43 eV too low (13%), and its 0/−1 level 0.92 eV too high (28%). Against 46 measured levels of main-group defects in bulk crystals, placed in the middle of such stacks' channels, HSE06 gave a value for 43, and was 0.13 eV off on average (7% of the gap). That missed our marks, but beat predicting no change between like cases. Against 24 measured levels of transition metals placed likewise, HSE06 was 0.18 eV off on average (13% of the gap). That passed our check. Against 9 measured levels in insulators, which are less surely assigned, HSE06 gave a value for 7, and was 0.54 eV off on average (8% of the insulator's calculated gap), mostly too low. That missed our marks, but beat predicting no change between like cases. Against 36 measured valence offsets at insulators, HSE06 was 0.73 eV off on average (36% of their size), mostly too low. That missed our marks, but beat predicting no change between like cases. HSE06's isotropic hyperfine couplings were a median of 22% from 9 measured ones. That missed our marks, but beat predicting no change between like cases. This stack's HSE06 barrier for holes from 4H-SiC into amorphous SiO₂, at its (0001) face, is 0.64 eV (23%) under the median of 4 laboratories' measurements, which span 1.1 eV. This stack's HSE06 barrier for electrons from the valence edge of 4H-SiC into amorphous SiO₂, at its (0001) face, is 0.72 eV (12%) under one laboratory's measurement. A 4×4 k-mesh moved r²SCAN's formation energies of seven defects by up to 0.03 eV (about 1%) in a stack on Si that is 12 Å wide, and a Si vacancy's by 0.18 eV (about 5%) in one of 11 Å. The search for forms had one round unless the method says two, and it can miss a lower one, above all in a glass. After one round, a harder search put some charge over 0.1 eV lower in r²SCAN in 18 of 70 random defects, by 0.55 eV on average (19% of those formation energies) and up to 1.3. After two, a third round did so in 8 of 50 others, by 0.47 eV on average (23% of those formation energies) and up to 1.0. A state with fewer than two unpaired electrons had our DFT code's light search for lower electronic states, and its standard one lowered none of 180 such states. In 139 defects, VASP's r²SCAN levels on the same structures differed by 0.02 eV on average (0.8% of the first layer's HSE06 gap). In 73 cases drawn at random, a wider search from another seed found a passivated form over 0.1 eV lower in r²SCAN for 21, by up to 3.44 eV (74% of its binding energy). In 69 cases, VASP's r²SCAN binding energy on the same structures differed by 0.03 eV on average (0.5%).", "notes": ["The passivated site is the clean stack's own, which was built round this H.", "In each charge the search preferred forms in which the passivant stays as a cap on that atom. One with other bonds can be lower.", "The lone interstitial: In HSE06's charge +1 it brings the new bond O270–H283. In HSE06's charge −1 it brings the new bond Si202–H283.", "Bare: The defect may have further levels in its own layer's wider gap, since a charge whose orbital lies in the bands of 4H-SiC can't be kept on it here.", "With the passivant: No other charge was run, as no form had an orbital at the defect that could take one in that range. This cell can't show a shallow level.", "With the passivant: The defect may have further levels in its own layer's wider gap, since a charge whose orbital lies in the bands of 4H-SiC can't be kept on it here."], "conventions": "Edges, levels and orbitals count from each functional's own valence edge of 4H-SiC, where that layer comes nearest to the bare defect, though a lone interstitial inside that layer counts from the edge at its own place. A built-in field makes that edge vary with depth, which moves any energy that changes the charge. A binding energy is what it takes to remove the passivant, and a reaction energy is negative where passivation gives energy off. An energy at an edge or at mid-gap has the Fermi level there in 4H-SiC, and each defect in its lowest held charge. Atoms keep their numbers in the clean stack, added ones follow those, and z runs across the layers. Each near atom is at its periodic image nearest the defect, so a bond may cross the cell's edge. An IAO charge is an atom's charge in our DFT code's intrinsic atomic orbitals.", "band_edges_eV": {"HSE06": {"4H-SiC": {"valence": 0.0, "conduction": 3.13}, "amorphous SiO₂": {"valence": -2.35, "conduction": 5.12}}, "HISS": {"4H-SiC": {"valence": 0.0, "conduction": 3.67}, "amorphous SiO₂": {"valence": -2.7, "conduction": 5.84}}, "TASK": {"4H-SiC": {"valence": 0.0, "conduction": 2.96}, "amorphous SiO₂": {"valence": -2.17, "conduction": 6.33}}, "r²SCAN": {"4H-SiC": {"valence": 0.0, "conduction": 2.6}, "amorphous SiO₂": {"valence": -1.92, "conduction": 4.44}}, "G₀W₀ from HSE06, in the bulk crystal, on HSE06's scale, with no like correction to the defect's levels": {"known_error": "G₀W₀'s edges aren't shown to be better than the hybrids'. It has no vertex terms or vibrations, its gap of Si is 1.41 eV, or 26% over the 1.12 measured at room temperature, and a start from r²SCAN made seven crystals' gaps 6 to 15% narrower.", "4H-SiC": {"valence": -0.68, "conduction": 3.01}}}, "binding_energy_eV": {"against a free H atom": {"with both in charge 0": {"HSE06": 4.24, "HISS": 4.31, "r²SCAN": 4.26}, "at the valence edge": {"HSE06": 2.18, "HISS": 1.9, "r²SCAN": 2.76}, "at mid-gap": {"HSE06": 3.75, "HISS": 3.74, "r²SCAN": 4.06}, "at the conduction edge": {"HSE06": 4.21, "HISS": 4.27, "r²SCAN": 4.26}}, "against interstitial H, as found at one place 4.1 Å into the amorphous SiO₂": {"at the valence edge, where HSE06 gives that the charge +1": {"HSE06": -0.59, "r²SCAN": 0.4}, "at mid-gap, where HSE06 gives that the charge +1": {"HSE06": 2.54, "r²SCAN": 3.0}, "at the conduction edge, where HSE06 gives that the charge −1": {"HSE06": 3.07, "r²SCAN": 3.07}}}, "reaction_energy_at_mid-gap_eV": {"exchanging atoms with H₂ molecules": {"HSE06": -1.48, "HISS": -1.48, "r²SCAN": -1.73}}, "effect on the gap of 4H-SiC": {"bare, it has a deep level in the gap; with the passivant, it is neutral across the gap": ["HSE06", "HISS", "r²SCAN"]}, "lowest_held_charges_as_the_Fermi_level_rises_through_that_gap": {"bare": {"HSE06": ["+1", "0", "−1"], "HISS": ["+1", "0", "−1"], "TASK": ["+1", "0"], "r²SCAN": ["+1", "0"]}, "passivated": {"HSE06": ["0"], "HISS": ["0"], "r²SCAN": ["0"]}}, "charge_transition_levels_eV": {"bare": {"+1/0": {"HSE06": 2.06, "HISS": 2.41, "TASK": 1.52, "r²SCAN": 1.5}, "0/−1": {"HSE06": 3.11, "HISS": 3.63, "TASK": 3.08, "r²SCAN": 2.72}}, "passivated": "No deep level was found."}, "agreement_of_the_functionals": {"spread_of_the_binding_energy_at_mid-gap": "0.32 eV, or 9% of HSE06's binding energy", "all_give_the_reaction_with_the_elements_one_sign": true, "all_give_one_effect_on_the_gap": true}, "bare_at_mid-gap_in_HSE06": [{"charge": "+1", "net_spin_moment_mu_B": 0, "atoms": [{"atom": "Si188", "bonds_angstrom": {"O274": 1.558, "O224": 1.594, "O276": 1.622, "O244": 1.756}, "bond_angles_degrees": [87.5, 101.1, 113.5, 114.1, 117.6, 117.8], "iao_charge": 1.84, "iao_charge_in_the_clean_stack": 1.55}], "new_bonds_angstrom": {"Si188–O244": 1.76}, "largest_move_of_a_host_atom_angstrom": {"within 5 Å": 0.95, "beyond": 0.1}, "included_correction_for_periodic_images_eV": 0.2}], "passivated_in_HSE06": [{"charge": "0", "net_spin_moment_mu_B": 0, "atoms": [{"atom": "Si188", "bonds_angstrom": {"H189": 1.459, "O274": 1.61, "O276": 1.619, "O224": 1.66}, "bond_angles_degrees": [105.1, 107.3, 108.1, 110.3, 112.5, 113.1], "iao_charge": 1.55, "iao_charge_in_the_clean_stack": 1.55}, {"atom": "H189", "bonds_angstrom": {"Si188": 1.459}, "iao_charge": -0.15, "iao_charge_in_the_clean_stack": -0.15}], "distances_across_the_defect_angstrom": {"Si188–H189": 1.46}, "largest_move_of_a_host_atom_angstrom": {"within 5 Å": 0.0, "beyond": 0.0}, "included_correction_for_periodic_images_eV": 0.0, "near_atoms_angstrom": {"Si188": [0.52, -0.45, -0.24], "H189": [-0.52, 0.45, 0.24], "O276": [1.87, -0.26, 0.65], "O274": [0.13, -2.0, -0.07], "O224": [0.92, -0.21, -1.83], "O248": [-1.47, -0.92, -2.08], "O245": [1.43, 2.59, -0.44], "Si205": [-0.16, -0.58, -2.96], "O235": [-0.82, 2.7, -1.68], "O259": [-2.91, -0.83, 1.39], "Si203": [3.34, -0.42, 0.0], "Si199": [-0.8, -3.27, -0.34], "Si218": [0.22, 3.58, -0.84], "O247": [3.6, 0.99, -0.77], "Si211": [-2.95, -0.35, -2.39], "O244": [3.36, -1.71, -0.97], "Si193": [-3.46, -1.77, 0.17], "O264": [-2.91, 1.26, -2.39], "O254": [-0.49, 4.07, 0.51]}}], "hydrogen's_vibrations_in_r²SCAN": {"charge": "0", "stretches_with_only_that_bond's_atoms_moving_per_cm": [{"bond": "Si188–H189", "length_angstrom": 1.459, "with_H": {"harmonic": 2346, "anharmonic_fundamental": 2280}, "with_D": {"harmonic": 1688, "anharmonic_fundamental": 1654}}], "harmonic_modes_of_its_H_with_all_other_atoms_held_per_cm": [818, 851, 2307], "their_zero_point_energy_eV": {"H": 0.246, "D": 0.174}}, "binding_energy_in_a_second_code_eV": {"about": "r²SCAN single points on the same structures, against a free H atom, with both cells in charge 0 and no correction for their images.", "VASP 6.6.1": 4.26, "our DFT code": 4.26}, "run_times": ["r²SCAN relaxation in our DFT code, 34 runs (281 to 283 atoms): 48 to 1,413 s each on 16 vCPUs (AMD EPYC, Intel Xeon).", "search of the defect's forms with the learned potential PET-MAD, 4 runs (281 to 283 atoms): 264 to 861 s each on 16 vCPUs (AMD EPYC, Intel Xeon).", "r²SCAN single point with a search for lower states in our DFT code, 8 runs (281 to 283 atoms): 87 to 458 s each on 16 vCPUs (AMD EPYC, Intel Xeon).", "r²SCAN rough single points on the proposed forms in our DFT code, 6 runs (281 to 283 atoms): 23 to 134 s each on 16 vCPUs (AMD EPYC, Intel Xeon).", "HSE06 relaxation in our DFT code (282 atoms): 221 s on 16 vCPUs (AMD EPYC).", "HSE06 single point with a search for lower states in our DFT code, 8 runs (281 to 283 atoms): 27 to 42 s each on one H200.", "HSE06 relaxation in our DFT code, 7 runs (281 to 283 atoms): 13 to 24 s each on one H200.", "HISS single point with a search for lower states in our DFT code, 5 runs (281 to 282 atoms): 45 to 70 s each on one H200.", "TASK single point with a search for lower states in our DFT code, 4 runs (281 to 282 atoms): 84 to 143 s each on 16 vCPUs (AMD EPYC).", "relaxations with a learned potential, and not DFT, 7 runs (282 to 283 atoms): 9 to 17 s each on one shared H100.", "r²SCAN displacements of hydrogen in our DFT code (282 atoms): 234 s on 16 vCPUs (AMD EPYC)."]}